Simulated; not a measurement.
{"formula": "RbKPtC2", "space_group": "P3m1", "property": "Bader charges", "method": {"name": "r²SCAN, with Bader's analysis of the density", "program": "our DFT code", "known_error": "In our tests on over 100 crystals, our DFT code's and VASP's mean charges of an element differed by 0.01 e in the median, and by about 0.3 e at most, in perchlorates, where our DFT code's match a calculation with all the electrons."}, "notes": ["A Bader charge is not an oxidation state: in a salt it's usually smaller, and in an alloy it also counts how the atoms share the space.", "Our own script averages the atoms' charges, and gives any maximum of the density on a bond between two like atoms of a non-metal or metalloid to those atoms.", "The values leave out spin–orbit coupling.", "The remaining notes are on the crystal's structure and ground state.", "In an intermetallic compound, boride, carbide or silicide of a transition metal, the gap in r²SCAN can be too wide as well as too narrow.", "With spin–orbit coupling a gap in r²SCAN is usually too narrow, so it needn't be nearer the real one than the gap without."], "structure": {"cell": {"a": 5.277, "c": 5.204}, "sites": [["Rb", "1a", 0, 0, 0], ["K", "1b", "1/3", "2/3", 0.4418], ["Pt", "1c", "2/3", "1/3", 0.7029], ["C", "1c", "2/3", "1/3", 0.0816], ["C", "1c", "2/3", "1/3", 0.325]], "relaxed_in": "r²SCAN", "starting_structure": "a calculated one from the Open Quantum Materials Database"}, "values": {"mean_charges_e": {"Rb": 0.79, "K": 0.81, "Pt": -0.38, "C": -0.61}, "mean_basin_volumes_Å3": {"Rb": 29.5, "K": 23.5, "Pt": 37.2, "C": 16.9}}, "ground_state": {"method": "r²SCAN", "program": "our DFT code", "energy_above_hull_meV_per_atom": 6, "magnetic_order": "none"}, "run_times": {"this_property": ["Our DFT code, r²SCAN single point with Bader charges (5 atoms, 336 k-points): 18 s on 4 vCPUs (Intel Xeon)."]}}